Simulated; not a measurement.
{"formula": "LaCo2BP", "space_group": "I4mm", "property": "plasma frequency and Fermi velocity", "method": {"name": "r²SCAN", "program": "The DFT code and BoltzTraP2 26.3.1", "known_error": "In our tests on 28 metals, its plasma frequencies missed the measured ones by 13% in the median and were mostly too high, most of all in the magnets Fe and FeSn, at 1.7 and 2.6 times the measured."}, "notes": ["BoltzTraP2 interpolated the bands from 264 irreducible k-points. The sums over the Fermi surface are at 300 K, without spin–orbit coupling. The plasma frequency is Drude's, unscreened. All electrons are taken to have one mean free path λ, which isn't calculated. Correlations that make electrons heavier are left out.", "The remaining notes are on the crystal's structure and ground state.", "r²SCAN puts the magnetic metals Cr, Fe and Co too low in energy beside many of their compounds, so one that has been made can seem unstable, most of all where that element is among its competing phases."], "structure": {"cell": {"a": 3.646, "c": 10.89}, "sites": [["La", "2a", 0, 0, 0], ["Co", "4b", 0, 0.5, 0.2396], ["B", "2a", 0, 0, 0.6673], ["P", "2a", 0, 0, 0.3506]], "relaxed_in": "r²SCAN", "starting_structure": "a calculated one from the Open Quantum Materials Database"}, "values": {"plasma_frequency_eV": 3.04, "rms_fermi_velocity_1e5_m_per_s": 2.66, "resistivity_times_mean_free_path_1e-16_ohm_m2": 15.5, "lowest_plasma_frequency_eV": 2.73, "highest_plasma_frequency_eV": 3.57, "resistivity_times_mean_free_path_along_best_axis_1e-16_ohm_m2": 12.1, "resistivity_times_mean_free_path_along_worst_axis_1e-16_ohm_m2": 18.1}, "ground_state": {"method": "r²SCAN", "program": "dft", "energy_above_hull_meV_per_atom": 131, "magnetic_order": "none"}, "notes_on_the_results": {"notes": ["The plasma frequency is 2.73 eV in the ab plane and 3.57 along c, with a root mean square of 3.04. On their own k-mesh, these sums have 0.72 states per eV and atom at the Fermi level.", "The resistivity times λ is 18.1 × 10⁻¹⁶ Ω m² in the ab plane and 12.1 along c, with a harmonic mean of 15.5."]}, "run_times": {"this_property": ["r²SCAN single point with band energies, 3 runs (5 atoms, 800 k-points): from 13 s (bands at 100 k-points) to 23 s (bands at 320 k-points) on 4 vCPUs (AMD EPYC), summing to 54 s.", "BoltzTraP2, band interpolation and Boltzmann transport, 2 runs (5 atoms, 4 bands): 3 s (100 irreducible k-points) and 3 s (264 irreducible k-points) on 4 vCPUs (AMD EPYC).", "Together these used 4.0 vCPU-minutes."]}}